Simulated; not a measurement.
{"formula": "Ag3Au4Sn2", "space_group": "P-1", "property": "Bader charges", "method": {"name": "r²SCAN, with Bader's analysis of the density", "program": "our DFT code", "known_error": "In our tests on over 100 crystals, our DFT code's and VASP's mean charges of an element differed by 0.01 e in the median, and by about 0.3 e at most, in perchlorates, where our DFT code's match a calculation with all the electrons."}, "notes": ["A Bader charge is not an oxidation state: in a salt it's usually smaller, and in an alloy it also counts how the atoms share the space.", "Our own script averages the atoms' charges, and gives any maximum of the density on a bond between two like atoms of a non-metal or metalloid to those atoms.", "Electrons between the atoms, as in an electride, count as an atom's unless the density has a maximum there.", "The values leave out spin–orbit coupling.", "The remaining notes are on the crystal's structure and ground state.", "The crystal's structure is within 0.1 Å of space group C2/m."], "values": {"mean_charges_e": {"Ag": 0.15, "Au": -0.45, "Sn": 0.67}, "mean_basin_volumes_Å3": {"Ag": 16.7, "Au": 20.7, "Sn": 18.3}}, "structure": {"cell": {"a": 4.383, "b": 4.979, "c": 8.835, "alpha": 79.26, "beta": 89.74, "gamma": 63.97}, "sites": [["Ag", "1a", 0, 0, 0], ["Ag", "2i", 0.3368, 0.3266, 0.4466], ["Au", "2i", 0.0076, 0.9866, 0.3398], ["Au", "2i", 0.3377, 0.3257, 0.1119], ["Sn", "2i", 0.3299, 0.3396, 0.78]], "relaxed_in": "r²SCAN", "starting_structure": "a calculated one from the Alexandria database"}, "ground_state": {"method": "r²SCAN", "program": "our DFT code", "energy_above_hull_meV_per_atom": 63, "magnetic_order": "none"}, "run_times": {"this_property": ["Our DFT code, r²SCAN single point with Bader charges (9 atoms, 550 k-points): 23 s on 16 vCPUs (AMD EPYC)."]}}